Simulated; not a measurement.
{"step": "TiCp(NH)Cl* → TiCpNCl* + H*", "abbreviations": {"Cp": "cyclopentadienyl, C5H5"}, "face": "TiN(100)", "about": "Part of a network of reactions for the thermal atomic layer deposition of TiN on itself. The slab was cut from the crystal at rev-vdW-DF2's lattice (a = 4.230 Å), and is 6.4 Å thick, with its lowest 50% of atoms held and N and Ti outermost. In rev-vdW-DF2 it had the lowest surface energy of 6 endings with the film's own formula, of 6 low-index faces that aren't polar, each in its smallest cell. In rev-vdW-DF2's tests of this slab with Cl, CO and an adatom, a finer k-mesh than the energies' moved an energy of adsorption by up to 0.03 eV (1.4%), a wider cell (where the site was the same) by 0.010 eV (0.5%), and more held layers by 0.12 eV (6.2%), where the percentages are of those energies' mean size. Its low work function can bring the program's warning of density in the vacuum, but 7.5 Å more vacuum moved the energies of NH₃, NH₂ and Br by under 0.001 eV (0.1% of their binding). Vibrations are taken on a rigid slab, so by the reduced mass the stretch of a bond to one of its N, other than H's, can be a quarter or more too low.", "method": "Plane-wave PAW DFT in our DFT code. rev-vdW-DF2 made the structures and vibrations, from starts that learned potentials proposed, and r²SCAN+rVV10, optB88-vdW and RPBE are single points on those structures. optB88-vdW is close kin to rev-vdW-DF2, so their agreement shows little, and RPBE has no dispersion, so it binds large fragments too weakly. A star marks what is adsorbed. Each fragment is alone in its cell on a clean face, where a film that grows is crowded and rough. Energies are electronic, with no zero-point energy unless they say so. The slab is Ti48N48, with its lowest 48 atoms held, in a cell of 1.07 nm² by 25 Å, with a dipole correction. Its k-mesh is 2×2 shifted for structures and 3×3 for energies, which are extrapolated from a Gaussian smearing of 0.2 eV. Each energy had a search for lower electronic states. rev-vdW-DF2's also tested for a magnet, and the other methods have spin only where it found one. Wavenumbers are with the slab held still, so by the reduced mass the stretch of a bond to one of its atoms is too low, by up to about half where that atom is much the lighter. Reactants and products are each at their lowest found, and apart, from runs that aren't among those timed here. Atoms count as bonded within 1.22 times the sum of their covalent radii plus 0.1 Å, and hollows of different stacking aren't told apart.", "search": "The learned potential PET-MAD began 18 scans and 40 guesses with the bonds half made, and refined the lowest, which it also tried at 24 other places. Another learned potential climbed from 32 copies of the lowest tops. DFT tried 2 of the lowest paths, and a lower one may exist. Moves between sites and conformers are taken to be faster than the step. One calculator jumped between all these structures, which is the likely cause of any warning on its trajectory's energy.", "known_errors": ["Against 15 barriers of small molecules on Ru, Rh, Ir and NiAl, derived from measurements (three are those of functionals that match molecular beams, one of them RPBE), the mean absolute error was 0.41 eV (46% of the mean size) in rev-vdW-DF2, 0.50 (55%) in r²SCAN+rVV10, 0.35 (39%) in optB88-vdW and 0.16 (18%) in RPBE. On average rev-vdW-DF2 put the 7 from the gas 0.56 eV (77%) too low, the 5 splittings on the surface 0.29 eV (31%) too low and the 3 recombinations 0.28 eV (22%) too high. In rev-vdW-DF2, 29 differences between them of over 0.2 eV (0.87 on average) were 58% off, and 86% had the right sign. So rev-vdW-DF2 missed our pass mark (0.2 eV and 25%, with differences under 50% off and 85% right in sign). RPBE met it. Trends between faces are barely tested. No measured case had a halogen, a precursor or a large ligand, or was on Mo or a silicide.", "In all 26 whole reactions that were checked against tabulated enthalpies (of metal halides, carbonyls and RuO₄), all four methods put the way from the gaseous precursor to the film too far uphill, by a mean 1.6 to 1.9 eV a molecule (47% to 57% of the mean size). Their spread doesn't show this error, and how it's shared among the steps is unknown.", "A random 162 steps were searched again on PET-MAD alone, about three times as hard and from another seed. In rev-vdW-DF2 its top was over 0.1 eV lower (about 14% of a typical barrier) in 24, and that much higher in 11. Only 10 of the lower ones were converged saddles that lead to the products, and those were at most 0.5 eV lower.", "As a test of the program alone, VASP made r²SCAN+rVV10 single points on the same structures for 1099 steps of smaller fragments without spin. Its barriers differed from our DFT code's by a mean 0.004 eV (0.6% of their mean size), and by at most 0.03."], "outcome": "The top is a saddle that was converged on DFT's forces, with a negative curvature along its mode. DFT relaxations from its two sides gave the structures before and after it. Those could stop at 0.05 eV/Å, so either may be a shelf and no true minimum.", "top_above_the_reactants_eV": {"rev-vdW-DF2": 1.48, "r²SCAN+rVV10": 1.51, "optB88-vdW": 1.54, "RPBE": 1.56, "range": "0.08 eV, 5% of their mean size (0.06 eV without RPBE)"}, "reaction_energy_eV": {"rev-vdW-DF2": 1.0, "r²SCAN+rVV10": 0.83, "optB88-vdW": 0.88, "RPBE": 0.9, "range": "0.17 eV, 19% of their mean size (0.17 eV without RPBE)", "signs": "agree"}, "rates": {"about": "By transition-state theory, at kT/h over the highest in free energy of the top and the two sides, with no tunnelling, diffusion or count of equivalent paths. Where two fragments meet, a constant is per site, and is to be multiplied by both coverages. The adsorbate's atoms vibrate harmonically on a rigid slab, with imaginary modes and those under 50 cm⁻¹ raised to that, which understates the entropy of what is loosely bound.", "°C": [200, 300, 400], "forward": {"rev-vdW-DF2_zero_point_change_to_the_top_eV": -0.13, "rev-vdW-DF2_prefactor_over_the_top_at_300_°C_per_s": "4.6e+12", "log10_rate_constant_per_s": {"rev-vdW-DF2": [-1.8, 0.7, 2.5], "r²SCAN+rVV10": [-2.1, 0.5, 2.3], "optB88-vdW": [-2.4, 0.2, 2.1], "RPBE": [-2.7, 0.0, 1.9], "range": [0.9, 0.7, 0.6], "range_without_RPBE": [0.6, 0.5, 0.4]}}, "backward": {"rev-vdW-DF2_zero_point_change_to_the_top_eV": -0.01, "rev-vdW-DF2_prefactor_over_the_top_at_300_°C_per_s": "4.8e+12", "log10_rate_constant_per_s": {"rev-vdW-DF2": [7.5, 8.4, 9.1], "r²SCAN+rVV10": [5.5, 6.7, 7.6], "optB88-vdW": [5.7, 6.9, 7.8], "RPBE": [5.7, 6.9, 7.8], "range": [2.0, 1.7, 1.5], "range_without_RPBE": [2.0, 1.7, 1.5]}}}, "in_rev-vdW-DF2": {"apart": {"TiCp(NH)Cl*": "Ti to 1 N and 4 Ti; Cl to 1 Ti; N to 1 Ti", "TiCpNCl*": "Ti to 1 N and 4 Ti; Cl to 1 Ti; N to 1 Ti", "H*": "H to 1 Ti"}, "along_the_path": {"before": {"eV_against_the_top_on_the_structures_mesh": -1.47, "parting_N13–H14_Å": 1.02, "bonded": "Ti to 1 N and 4 Ti; Cl to 1 Ti; N to 1 Ti"}, "top": {"eV_against_the_top_on_the_structures_mesh": 0.0, "parting_N13–H14_Å": 1.39, "bonded": "Ti to 1 N and 4 Ti; Cl to 1 Ti; N to 1 Ti; H to 1 N and 1 Ti"}, "after": {"eV_against_the_top_on_the_structures_mesh": -0.24, "parting_N13–H14_Å": 2.03, "bonded": "Ti to 1 N and 4 Ti; Cl to 1 Ti; N to 1 Ti; H to 1 N"}}, "at_the_top": {"bonds_to_the_slab_Å": {"Ti1–N(s)": [2.05], "Ti1–Ti(s)": [2.85, 3.07, 3.15, 3.33], "Cl12–Ti(s)": [2.53], "N13–Ti(s)": [1.98], "H14–N(s)": [1.26], "H14–Ti(s)": [2.03]}, "own_bonds_Å": {"Ti1–C2": 2.49, "Ti1–C4": 2.43, "C2–C4": 1.42, "Ti1–C6": 2.39, "C4–C6": 1.41, "Ti1–C8": 2.37, "C6–C8": 1.42, "Ti1–C10": 2.46, "C2–C10": 1.41, "C8–C10": 1.44, "Ti1–Cl12": 2.39, "Ti1–N13": 1.78}, "bader_charge_e": -0.34, "bader_charges_e": {"Ti1": 1.71, "C2": -0.1, "C4": -0.13, "C6": -0.1, "C8": -0.22, "C10": -0.18, "Cl12": -0.68, "N13": -1.26}, "work_function_eV": {"clean": 3.17, "with_it": 3.65}, "d_band_centre_of_the_bonded_atoms_when_clean_eV": 0.79, "largest_move_of_a_slab_atom_Å": 0.26, "wavenumbers_cm-1": "1358i 46 85 95 107 123 176 186 203 255 269 328 339 386 518 600 601 758 772 781 791 825 831 871 888 949 977 1003 1044 1054 1118 1233 1343 1351 1360 1415 1430 3078 3096 3134 3148 3160", "structure_Å": "Ti1 0.00 0.00 2.12; C2 -1.73 -0.43 3.86; H3 -2.44 0.35 4.13; C4 -0.43 -0.60 4.43; H5 0.01 0.02 5.21; C6 0.19 -1.69 3.80; H7 1.19 -2.07 4.00; C8 -0.69 -2.17 2.79; H9 -0.54 -3.08 2.21; C10 -1.89 -1.39 2.85; H11 -2.80 -1.55 2.27; Cl12 -0.60 2.29 2.48; N13 1.77 -0.09 1.92; H14 2.13 -1.18 1.14; Ti(s) 0.10 -2.22 -0.12; Ti(s) -0.71 2.08 -0.03; Ti(s) 1.89 0.51 0.05; Ti(s) -2.41 -0.48 -0.13; N(s) -0.29 -0.06 0.09; N(s) 2.26 -1.77 0.04"}}, "run_times": ["a search for a fragment's poses with the learned potential PET-MAD (110 atoms): 763 s on 16 vCPUs (AMD EPYC).", "a search for a step's saddles with the learned potential PET-MAD (110 atoms): 1,132 s on 16 vCPUs (Intel Xeon).", "rev-vdW-DF2 search for a saddle and its ends in our DFT code, with the learned potential PET-MAD choosing the steps (110 atoms): 2,314 s on 16 vCPUs (AMD EPYC).", "rev-vdW-DF2 relaxation of a slab in our DFT code (96 atoms): 72 s on 16 vCPUs (Intel Xeon).", "rev-vdW-DF2 single point on a slab in our DFT code, with a search for lower electronic states, 3 runs (96 to 110 atoms): 53 to 886 s each on 16 vCPUs (AMD EPYC, Intel Xeon).", "r²SCAN+rVV10 single point on a slab in our DFT code, with a search for lower electronic states, 2 runs (96 to 110 atoms): 141 to 449 s each on 16 vCPUs (AMD EPYC, Intel Xeon).", "optB88-vdW single point on a slab in our DFT code, with a search for lower electronic states, 2 runs (96 to 110 atoms): 53 to 75 s each on 16 vCPUs (AMD EPYC).", "RPBE single point on a slab in our DFT code, with a search for lower electronic states, 2 runs (96 to 110 atoms): 77 to 125 s each on 16 vCPUs (AMD EPYC, Intel Xeon).", "searches for saddles and their ends with a learned potential, and not DFT (110 atoms): 16 s on one shared H100.", "rev-vdW-DF2 force constants of an adsorbate by finite differences in our DFT code, 3 runs (110 atoms): 555 to 1,032 s each on 16 vCPUs (AMD EPYC, Intel Xeon)."]}